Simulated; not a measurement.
{"formula": "Rb2KCdH5", "space_group": "I4/mcm", "property": "Bader charges", "method": {"name": "r²SCAN, with Bader's analysis of the density", "program": "our DFT code", "known_error": "In our tests on over 100 crystals, our DFT code's and VASP's mean charges of an element differed by 0.01 e in the median, and by about 0.3 e at most, in perchlorates, where our DFT code's match a calculation with all the electrons."}, "notes": ["Sites are numbered by element in the order of the structure's list, and are given only where an element's atoms differ by 0.05 e or more.", "A Bader charge is not an oxidation state: in a salt it's usually smaller, and in an alloy it also counts how the atoms share the space.", "Our own script averages the atoms' charges, and gives any maximum of the density on a bond between two like atoms of a non-metal or metalloid to those atoms.", "The remaining notes are on the crystal's structure and ground state.", "The gap in r²SCAN is typically 20 to 30% too narrow, by our tests."], "values": {"mean_charges_e": {"Rb": 0.78, "K": 0.84, "Cd": 0.49, "H": -0.58}, "charges_of_unlike_sites_e": {"H1": -0.77, "H2": -0.53}, "mean_basin_volumes_Å3": {"Rb": 28.8, "K": 25.1, "Cd": 25.3, "H": 15.7}}, "structure": {"cell": {"a": 7.887, "c": 12.005}, "sites": [["Rb", "8h", 0.1796, 0.6796, 0], ["K", "4a", 0, 0, 0.25], ["Cd", "4b", 0, 0.5, 0.25], ["H", "4c", 0, 0, 0], ["H", "16l", 0.1312, 0.6312, 0.3407]], "relaxed_in": "r²SCAN", "starting_structure": "a calculated one from the Alexandria database"}, "ground_state": {"method": "r²SCAN", "program": "our DFT code", "energy_above_hull_meV_per_atom": 14, "magnetic_order": "none"}, "run_times": {"this_property": ["Our DFT code, r²SCAN single point with Bader charges (18 atoms, 5×5×5 k-mesh): 22 s on 4 vCPUs (Intel Xeon)."]}}